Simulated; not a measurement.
{"formula": "MgAu5Ga", "space_group": "P4/mmm", "property": "surface energy and work function", "of": {"face": "(0 0 1)", "terminations": ["Ga, with 2 Au at 1.53 Å beneath it as cut", "2 Au, with MgAu at 1.97 Å beneath it as cut"]}, "method": {"name": "r²SCAN on a slab", "program": "dft", "known_error": "In our r²SCAN tests, work functions were 0.2 eV too low on average and up to 0.7 (37 faces of 16 crystals), and five elements' mean surface energies within 21% of measurement; compounds' are untested."}, "notes": ["The surface stress is rough: in our test on one face of a metal, it went from 0.8 to 1.9 N/m with the mesh and the thickness.", "The cut breaks 22.3 Au–Ga (2.61 Å) and 11.2 Au–Au (3.06 Å) bonds per nm², for the two new faces together.", "The slab's two sides differ, so its energy and stress are their means, and any pair of numbers is in the order of the terminations.", "The slab is bare and stoichiometric. A learned potential (PET-OMat) chose its cut and starting positions, from which r²SCAN relaxed it, with its middle held. A reconstruction may have been missed, and no other thickness was tried.", "The values leave out spin–orbit coupling."], "caution": "Some of these results are doubtful; see the notes after them.", "values": {"mean_surface_energy_J_per_m2": 0.96, "work_function_eV": [4.41, 4.68], "mean_tensile_surface_stress_averaged_over_directions_N_per_m": 1.5, "outer_atoms_move_out_from_slab_middle_A": [{"Ga": 0.02}, {"Au": -0.09}]}, "structure": {"cell": {"a": 4.231, "c": 7.003}, "sites": [["Mg", "1a", 0, 0, 0], ["Au", "1c", 0.5, 0.5, 0], ["Au", "4i", 0, 0.5, 0.2812], ["Ga", "1d", 0.5, 0.5, 0.5]], "relaxed_in": "r²SCAN", "starting_structure": "a calculated one from the Alexandria database", "slab": {"atoms": 14, "thickness_A": 14.0, "surface_cell": {"a": 4.23, "b": 4.23, "gamma": 90.0}}}, "ground_state": {"method": "r²SCAN", "program": "dft", "energy_above_hull_meV_per_atom": 21, "magnetic_order": "none"}, "notes_on_the_results": {"notes": ["The final run, on a finer mesh than the relaxation's, leaves forces of up to 0.09 eV/Å, so the moves are rough.", "Another cut of this face gives 0.84 J/m²."]}, "run_times": {"this_property": ["The learned potential PET-OMat, first guess at the structure, which DFT may not use (7 atoms): 8 s on 4 vCPUs (Intel Xeon).", "The learned potential PET-OMat, screening and relaxations of candidate slabs, 3 runs (at most 112 atoms): from 33 s (1 face) to 4.5 min (13 faces) on 16 vCPUs, summing to 6.5 min.", "r²SCAN relaxation in a fixed cell (35 atoms, 28 k-points, cell with vacuum, 5 steps): 5 s on one H100 GPU.", "r²SCAN relaxation in a fixed cell, 4 runs (cell with vacuum): from 12 s (14 atoms, 81 k-points, 4 steps) to 79 s (56 atoms, 27 k-points, 5 steps) on 16 vCPUs, summing to 2.9 min.", "r²SCAN single point, 6 runs: from 28 s (7 atoms, 1,690 k-points) to 8.3 min (35 atoms, 60 k-points, cell with vacuum) on 4 vCPUs (Intel Xeon), summing to 14 min.", "r²SCAN single point, 4 runs: from 15 s (14 atoms, 832 k-points) to 88 s (56 atoms, 52 k-points, cell with vacuum) on 16 vCPUs (AMD EPYC), summing to 3.3 min.", "Together these used 4.3 vCPU-hours and 5 s of an H100.", "These runs were for 5 cuts of its faces together."]}}